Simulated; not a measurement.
{"formula": "Sr5Br8Cl2", "space_group": "P4/n", "property": "relaxed structure and formation energy", "method": {"name": "r²SCAN+rVV10", "program": "dft", "known_error": "On compounds with a large volume per atom in our tests, it missed measured formation enthalpies by 0.06 eV per atom and volumes by 1.7% on average. Its competing phases and elements may have used any of our builds. Put on one zero, their energies agreed within 0.13 meV per atom in nine of ten, but about one magnetic run in fifty ended in another state."}, "notes": ["A learned potential took the relaxation's first steps, and DFT finished it. No distortion of lower symmetry was looked for, except any that an order of spins or orbitals brings, so the crystal may be unstable against one.", "The hull is built from a list of measured and predicted phases of these elements, in the same method. Most of those were relaxed by a learned potential and then loosely by DFT, which in a few left the potential's cell as it was.", "A label such as Sr1 counts that element's sites, in the structure's order.", "The formation energy is relative to fcc Sr (ferromagnetic in r²SCAN+rVV10, unlike the real metal; the moments lower that metal by about 8 meV per Sr atom), solid Br₂ and Cl₂ molecules.", "Our list of phases has no other structure of this formula, so none was compared.", "The gap of a halide in r²SCAN+rVV10 is typically 25 to 35% too narrow, by our tests."], "structure": {"origin_choice": 2, "cell": {"a": 11.449, "c": 6.93}, "sites": [["Sr", "2c", 0.25, 0.25, 0.1331], ["Sr", "8g", 0.0966, 0.6053, 0.2496], ["Br", "8g", 0.0366, 0.3403, 0.3711], ["Br", "8g", 0.0397, 0.1606, 0.8859], ["Cl", "2a", 0.25, 0.75, 0], ["Cl", "2b", 0.25, 0.75, 0.5]], "relaxed_in": "r²SCAN+rVV10", "before_relaxation": {"source": "a calculated one from the Materials Project", "space_group": "P4/n", "origin_choice": 2, "cell": {"a": 11.527, "c": 7.057}, "sites": [["Sr", "2c", 0.25, 0.25, 0.1418], ["Sr", "8g", 0.0954, 0.6073, 0.2491], ["Br", "8g", 0.0353, 0.3418, 0.3729], ["Br", "8g", 0.0404, 0.1604, 0.8942], ["Cl", "2a", 0.25, 0.75, 0], ["Cl", "2b", 0.25, 0.75, 0.5]]}}, "values": {"formation_energy_eV_per_atom": -2.539, "energy_above_hull_meV_per_atom": 0, "cohesive_energy_eV_per_atom": 4.15, "band_gap_eV": 5.14, "gap_is_direct": false, "least_direct_gap_eV": 5.2, "density_g_per_cm3": 4.2, "volume_Å3_per_atom": 30.28, "magnetic_order": "none", "dimensions_of_bonding": 3, "is_polar": false, "nearest_neighbours_Å": {"Sr–Cl": 2.97, "Sr–Br": 3.1}, "neighbours": {"Sr1": "8 Br (4 at 3.12 and 4 at 3.13 Å) [SrBr₈ square antiprism]", "Sr2": "2 Cl at 2.97 Å and 6 Br at 3.10 to 3.34 Å", "Br1": "4 Sr at 3.10 to 3.34 Å", "Br2": "4 Sr at 3.11 to 3.24 Å", "Cl1": "4 Sr at 2.97 Å", "Cl2": "4 Sr at 2.97 Å"}, "lowest_mixture_of_other_formulas": [{"formula": "SrBr2", "space_group": "P4/n", "share_of_atoms": 0.6, "formation_energy_eV_per_atom": -2.424, "structure_is_from": "the Materials Project"}, {"formula": "SrBrCl", "space_group": "Pnma", "share_of_atoms": 0.4, "formation_energy_eV_per_atom": -2.713, "structure_is_from": "our own calculations"}], "energy_above_that_mixture_meV_per_atom": 0}, "notes_on_the_results": {"notes": ["Through its 8 Br, Sr1 shares faces with 4 Sr, edges with 4 Sr, and corners with 4 Sr. Through its 6 Br and 2 Cl, Sr2 shares a face with 1 Sr, edges with 8 Sr, and corners with 5 Sr.", "The relaxed crystal is itself among the listed phases, one from the Materials Project, and the Materials Project or the COD lists a sample in its space group.", "No moments survive from a start with parallel spins.", "The band gap is indirect, from a point near k = (0.22, 0.11, 0) to Z. The least direct gap lies at Z. Here k is in the reciprocal axes of the conventional cell."]}, "run_times": {"relaxation_and_ground_state": ["r²SCAN+rVV10 single point, 2 runs (30 atoms): 13 s (12 k-points, spin-polarised) and 14 s (54 k-points) on 16 vCPUs (AMD EPYC).", "r²SCAN+rVV10 relaxation (30 atoms, 12 k-points, 5 steps): 14 s on 16 vCPUs (AMD EPYC).", "r²SCAN+rVV10 single point with band energies, 3 runs (30 atoms, 12 k-points): from 19 s (bands at 26 k-points) to 28 s (bands at 33 k-points) on 16 vCPUs (AMD EPYC), summing to 70 s.", "Together these used 30 vCPU-minutes."]}}